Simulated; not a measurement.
{"formula": "Co3TeO6", "space_group": "R3", "property": "magnetic ground state among collinear orders", "method": {"name": "r²SCAN+U (U = 2.3 eV on Co)", "program": "dft", "known_error": "On oxides and halides with a U in our tests, it told rightly whether a magnet has a net moment or is an antiferromagnet in 158 of 184, missed measured ordered moments by 0.3 μB on average, and gave an order to 10 of 11 that really have none. Its competing phases and elements may have used one too. Put on one zero, their energies agreed within 0.13 meV per atom in nine of ten, but about one magnetic run in fifty ended in another state."}, "notes": ["The moments are spins alone, and a site's is that within a sphere whose radius is about 0.4 of its atom's shortest bond.", "A label such as Co1 counts that element's sites, in the structure's order.", "The values with spin–orbit coupling rest on a further run, with no atom moved and the spins started along c. All the others leave it out.", "In our tests on oxides, the gap in r²SCAN with a U missed measured ones by 0.5 eV on average, and was about as often too wide as too narrow."], "caution": "Some of these results are doubtful; see the notes after them.", "values": {"magnetic_order": "antiferromagnetic", "kind_of_order_is_decided_in_this_method": false, "net_moment_μB_per_formula_unit": 0.0, "site_moments_μB": {"Co1": [2.57, -2.57], "Co2": [2.59, -2.59], "Co3": [2.58, -2.58], "O1": [0.08, -0.08]}, "with_spin_orbit": {"sizes_of_spin_moments_μB": {"Co": 2.58}}, "without_it_on_the_same_k_points": {"sizes_of_spin_moments_μB": {"Co": 2.58}}, "list_of_orders": [{"order": "the ground state's order (spins opposed in none of the Co1–Co2 pairs at 2.95 Å, none of the Co2–Co3 pairs at 3.10 Å and all of the Co1–Co2 pairs at 3.43 Å)", "energy_meV_per_magnetic_atom": -11.2}, {"order": "spins opposed in all of the Co1–Co2 pairs at 2.95 Å, none of the Co2–Co3 pairs at 3.10 Å and all of the Co1–Co2 pairs at 3.43 Å", "energy_meV_per_magnetic_atom": -10.5}, {"order": "spins opposed in none of the Co1–Co2 pairs at 2.95 Å, 1/3 of the Co2–Co3 pairs at 3.10 Å and 1/3 of the Co1–Co2 pairs at 3.43 Å", "energy_meV_per_magnetic_atom": -7.7}, {"order": "parallel spins", "energy_meV_per_magnetic_atom": 0}]}, "structure": {"cell": {"a": 5.208, "c": 13.8}, "sites": [["Co", "3a", 0, 0, 0], ["Co", "3a", 0, 0, 0.2141], ["Co", "3a", 0, 0, 0.4925], ["Te", "3a", 0, 0, 0.7029], ["O", "9b", 0.033, 0.3347, 0.7736], ["O", "9b", 0.0468, 0.6756, 0.2802]], "relaxed_in": "r²SCAN+U (U = 2.3 eV on Co)", "starting_structure": "a calculated one from the Open Quantum Materials Database"}, "ground_state": {"method": "r²SCAN+U", "program": "dft", "energy_above_hull_meV_per_atom": 7}, "notes_on_the_results": {"notes": ["By their coarse meshes of k-points, the list's energies can be several meV off.", "The crystal lies 7 meV per atom above another structure of this formula, a measured one (COD 2015468) in space group C2/c.", "The magnetic order is undecided, since the lowest states are too close to rank with confidence. One of them has a net moment of 3.0 μB per formula unit, and the values are for another. Spins are parallel out to 3.10 Å, and opposed in all of the Co1–Co2 pairs at 3.43 Å and in none of the Co1–Co3 pairs at 3.72 Å.", "This is the lowest state found from 17 collinear starts. The list's distances and energies, per Co, are from rougher runs with fewer k-points, on the structure relaxed from parallel spins. With the full k-points, and relaxed only where that promised a gain, this state lies 11.2 meV per Co below parallel spins. Relaxing this order promised next to no gain, so its structure is the one to which the parallel start relaxed. The gap depends on the order: in r²SCAN+U and on the same k-points, another state, with a net moment of 3.0 μB per formula unit, has a gap that is 0.21 eV narrower. The list leaves out further states, from −6.9 up.", "The electrons with a U may settle in several states, and this is the lowest that a search found in this cell."]}}